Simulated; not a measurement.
{"formula": "Ca2VO3(AsO4)", "space_group": "Cm", "property": "spin–orbit splittings at the band edges", "method": {"name": "r²SCAN with spin–orbit coupling", "program": "dft", "known_error": "In our tests on 11 semiconductors with no atom heavier than tellurium, r²SCAN's split-off energies were typically 5% under the measured ones (in Carrier and Wei, arXiv:cond-mat/0403409), while its gaps are usually too narrow, and its spin splittings have had only one test against measurement (Sakano et al., arXiv:1205.3005)."}, "notes": ["The bands, and so the gap, were made self-consistent with spin–orbit coupling, with no atom moved.", "Coordinates of k are in the reciprocal axes of the conventional cell.", "The remaining notes are on the crystal's structure and ground state.", "In our tests on thirteen oxides of pentavalent V, the gap in r²SCAN was from 13% narrower than the measured one to 30% wider, and more often wider."], "structure": {"cell": {"a": 7.16, "b": 9.282, "c": 4.926, "beta": 101.98}, "sites": [["Ca", "4b", 0, 0.1941, 0], ["V", "2a", 0.281, 0, 0.5876], ["As", "2a", 0.731, 0, 0.408], ["O", "2a", 0.1169, 0, 0.2874], ["O", "2a", 0.5083, 0, 0.4936], ["O", "2a", 0.8846, 0, 0.713], ["O", "4b", 0.2392, 0.3496, 0.2229], ["O", "4b", 0.2633, 0.1491, 0.777]], "relaxed_in": "r²SCAN", "starting_structure": "a calculated one from the Open Quantum Materials Database"}, "values": {"r²SCAN_gap_without_the_coupling_eV": 3.97, "r²SCAN_gap_with_the_coupling_eV": 3.97, "valence_top_at": "zone-boundary point k = (0, 0, 0.5)", "conduction_bottom_at": "near k = (0.3, 0, −0.13)", "valence_spin_splitting_meV": 0, "valence_spin_splitting_coefficient_α_eV_Å": "under 0.05", "conduction_spin_splitting_meV": 0}, "ground_state": {"method": "r²SCAN", "program": "dft", "energy_above_hull_meV_per_atom": 0, "magnetic_order": "none"}, "notes_on_the_results": {"notes": ["Without the coupling, neither edge is a threefold level that lies clear of the other bands, so no split-off energy is given.", "Spins at the valence edge: the band's two branches lie within 1 meV of each other. Near the zone-boundary point k = (0, 0, 0.5) they have no splitting that is linear in k, or one with a coefficient under 0.05 eV Å. The fit gives about 0.006, which is too small to be resolved here.", "Spins at the conduction edge: the band's two branches lie within 1 meV of each other. The edge is a valley away from the k-points at which time reversal makes them meet, so it has no linear coefficient."]}, "run_times": {"this_property": ["r²SCAN+SOC single point with band energies (11 atoms, 60 k-points, with a search for the band edges over many further k-points): 29 s on 16 vCPUs (AMD EPYC)."]}}